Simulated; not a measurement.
{"material": "amorphous Ti₀.₈Ta₀.₂O₂.₁ on 4H-SiC", "family": "amorphous insulators on GaN and silicon carbide", "design": {"channel": "4H-SiC", "host": "Ti", "guest": "Ta", "share": 0.2, "nitrogen": 0}, "what": "one cell of amorphous Ti₀.₈Ta₀.₂O₂.₁", "formula": "Ta6Ti24O63", "method": "Quenched from the melt with the learned potential PET-MAD, which also gave the vibrations, and relaxed with its cell in r²SCAN (our DFT code). The gap with vibrations is from one snapshot, so its difference from the gap at rest is noisy. A gap is at Γ. It passes over one filled level for every 20 anions, and up to as many empty ones that are spread over fewer than ten atoms. The number of empty levels that are passed over is 1 in r²SCAN, 1 in HSE06, and in dielectric-dependent PBE0 1 at rest and 3 in the snapshot. So those four gaps may not all end on the same level. With 1 empty level passed over in each, and the same filled ones, the gaps would be 3.52, 4.71, 5.31 and 5.04 eV. Our DFT code is version 0.2.0, and VASP is version 6.6.1, in our patched build r10. PET-MAD gives forces in two ways, as the gradient of its energy and by a quicker direct prediction, which needn't agree with it. This cell was quenched with the gradient, and the glasses in the method's own check against measurements with the direct forces. The optical permittivity is from r²SCAN in VASP.", "check_against_measurements": {"summary": "Barriers for holes were compared with 18 photoemission values from three groups, mostly of simple oxides on GaN. A change of insulator within one group's values was 0.63 eV off, against 1.03 eV for predicting no change, but among the metal oxides alone it was hardly better than predicting no change. Barriers for electrons failed the same check (1.6 eV off, no better than no change), and oxynitrides, the interface's own dipole and the other properties are unchecked.", "properties": {"barrier for holes": {"bar": "missed, with an error in a change of 0.63 eV, where 0.5 was allowed and predicting no change gives 1.03", "least_change_taken_as_resolved": "0.65 eV"}}, "failed": {"barrier for electrons": "an error in a change of 1.63 eV, against a bar of 0.50 and 1.60 for predicting no change"}}, "known_limit": "Against 12 measured cases on GaN and SiC, ten of this method's conduction edges were within about 0.8 eV, as often high as low. MgO's was about 3 eV too low, and that of an oxide of Al and Ti 1.5 eV too high. So a change in the barrier for electrons between insulators was no better than predicting none.", "caveats": ["By our own rule, a cell is partly crystallised if its cations' strongest Bragg peak is over half a perfect crystal's. Glassy ones have 0.15 to 0.4 of it, and some lie between.", "The hybrid's gaps of these glasses can miss those of real films by about 2 eV either way. Silica's is 9.9 eV against a measured 8.9 (Afanas'ev and Stesmans, 2000), and MgO's barriers on GaN are 2.3 eV for holes and 0.1 for electrons, against a measured 1.2 and 2.8 (Supardan and colleagues, 2019)."], "quench_ps": 13.8, "partly_crystallised": false, "density_g_cm3": 3.97, "optical_permittivity_zz": 4.308, "gap_ev": {"r2scan": 3.525, "hse06": 4.713, "dielectric_dependent_pbe0": 5.305, "dielectric_dependent_pbe0_with_vibrations": 5.18}, "cations": {"Ta": {"anions_around": 5.667, "median_bond_angstrom": 1.963}, "Ti": {"anions_around": 5.125, "median_bond_angstrom": 1.889}}, "largest_force_left_ev_angstrom": 0.051, "structure_from_learned_potential": {"lattice_angstrom": [[11.119, 0.0, 0.0], [0.0, 11.119, 0.0], [0.0, 0.0, 11.119]], "sites_fractional": [["O", 0.6542, 0.1017, 0.961], ["O", 0.0123, 0.5064, 0.9994], ["O", 0.3774, 0.9936, 0.7666], ["Ti", 0.4029, 0.838, 0.1053], ["Ti", 0.5938, 0.5526, 0.6025], ["Ti", 0.1345, 0.7986, 0.2568], ["O", 0.295, 0.1531, 0.5937], ["O", 0.6744, 0.857, 0.7935], ["Ti", 0.3937, 0.8184, 0.8244], ["O", 0.8984, 0.2266, 0.2678], ["O", 0.0663, 0.0843, 0.5987], ["Ti", 0.036, 0.314, 0.2988], ["Ti", 0.7406, 0.0033, 0.8626], ["Ti", 0.6264, 0.2237, 0.0717], ["O", 0.2938, 0.474, 0.3459], ["O", 0.9738, 0.243, 0.9782], ["O", 0.2406, 0.7089, 0.3579], ["Ti", 0.6156, 0.807, 0.6374], ["O", 0.5058, 0.5429, 0.4533], ["O", 0.6952, 0.7621, 0.2837], ["Ta", 0.2972, 0.074, 0.9059], ["O", 0.0737, 0.043, 0.122], ["O", 0.627, 0.3515, 0.8434], ["O", 0.3705, 0.1171, 0.2864], ["O", 0.6804, 0.9345, 0.5651], ["O", 0.7256, 0.3529, 0.0837], ["O", 0.3844, 0.2174, 0.8553], ["Ta", 0.5081, 0.1596, 0.3599], ["O", 0.4608, 0.3041, 0.4249], ["O", 0.3149, 0.6134, 0.5742], ["O", 0.8869, 0.9922, 0.9311], ["O", 0.9738, 0.7703, 0.1726], ["O", 0.7354, 0.8055, 0.0155], ["O", 0.0059, 0.469, 0.2512], ["O", 0.8059, 0.9759, 0.2053], ["Ti", 0.3748, 0.4386, 0.479], ["Ti", 0.6643, 0.095, 0.5918], ["Ta", 0.2919, 0.5268, 0.7295], ["O", 0.5472, 0.1866, 0.6694], ["O", 0.1355, 0.0711, 0.8718], ["O", 0.4608, 0.7835, 0.4133], ["Ti", 0.4957, 0.3077, 0.7625], ["O", 0.6302, 0.1598, 0.2303], ["Ti", 0.3243, 0.7591, 0.4905], ["Ti", 0.6916, 0.5105, 0.1234], ["O", 0.1428, 0.5008, 0.7915], ["O", 0.5782, 0.6525, 0.7363], ["O", 0.2559, 0.9087, 0.5347], ["O", 0.4521, 0.8347, 0.646], ["O", 0.1612, 0.2565, 0.2152], ["O", 0.7771, 0.6021, 0.8514], ["Ti", 0.0102, 0.086, 0.9822], ["Ta", 0.0485, 0.3748, 0.892], ["O", 0.8947, 0.0356, 0.424], ["O", 0.4956, 0.0476, 0.4913], ["O", 0.4305, 0.6906, 0.2042], ["O", 0.6542, 0.6906, 0.5189], ["O", 0.8249, 0.6098, 0.1395], ["O", 0.6058, 0.5829, 0.0078], ["O", 0.6126, 0.535, 0.259], ["O", 0.3073, 0.1142, 0.0652], ["Ta", 0.143, 0.2363, 0.5966], ["O", 0.3134, 0.9019, 0.9537], ["O", 0.1412, 0.0752, 0.3606], ["Ti", 0.0498, 0.9937, 0.4587], ["O", 0.157, 0.6492, 0.1616], ["O", 0.2507, 0.8954, 0.1962], ["O", 0.0942, 0.2795, 0.7462], ["O", 0.4668, 0.4396, 0.6505], ["O", 0.4922, 0.7744, 0.9435], ["O", 0.3287, 0.4861, 0.098], ["Ti", 0.2119, 0.0982, 0.2085], ["O", 0.1952, 0.3219, 0.9684], ["Ti", 0.3485, 0.3637, 0.9969], ["O", 0.2548, 0.3925, 0.5987], ["Ti", 0.9944, 0.5839, 0.138], ["O", 0.6929, 0.1633, 0.444], ["O", 0.7616, 0.0901, 0.7267], ["O", 0.8972, 0.3855, 0.8046], ["O", 0.0642, 0.3052, 0.4612], ["Ti", 0.3686, 0.0095, 0.5977], ["Ti", 0.8023, 0.1075, 0.3156], ["Ti", 0.6548, 0.7003, 0.9026], ["Ti", 0.7561, 0.4504, 0.7943], ["O", 0.4827, 0.2898, 0.0682], ["Ta", 0.8047, 0.8128, 0.167], ["O", 0.3839, 0.4463, 0.8542], ["O", 0.3031, 0.6881, 0.7953], ["O", 0.721, 0.4607, 0.6331], ["O", 0.5047, 0.9318, 0.1492], ["Ti", 0.3017, 0.5863, 0.2239], ["O", 0.0525, 0.8429, 0.3913], ["Ti", 0.5699, 0.6734, 0.3479]]}, "structure_after_r2scan": {"lattice_angstrom": [[11.707, 0.112, 0.386], [0.112, 10.611, -0.201], [0.386, -0.201, 10.935]], "sites_fractional": [["O", 0.6533, 0.0819, 0.9714], ["O", 0.0348, 0.4956, 0.0082], ["O", 0.3242, 0.9794, 0.7617], ["Ti", 0.3794, 0.8739, 0.1061], ["Ti", 0.607, 0.5273, 0.6366], ["Ti", 0.1253, 0.8087, 0.2672], ["O", 0.3074, 0.1465, 0.5929], ["O", 0.7074, 0.84, 0.8012], ["Ti", 0.3922, 0.831, 0.8268], ["O", 0.8651, 0.2636, 0.2857], ["O", 0.0906, 0.0892, 0.5485], ["Ti", 0.0173, 0.3178, 0.2989], ["Ti", 0.7531, 0.9959, 0.8654], ["Ti", 0.6216, 0.2324, 0.0532], ["O", 0.3575, 0.5262, 0.3537], ["O", 0.9699, 0.2376, 0.958], ["O", 0.2299, 0.7191, 0.3589], ["Ti", 0.6374, 0.8016, 0.6592], ["O", 0.5606, 0.5037, 0.4729], ["O", 0.7297, 0.7633, 0.3079], ["Ta", 0.2524, 0.0836, 0.9031], ["O", 0.1194, 0.0516, 0.0455], ["O", 0.6164, 0.2991, 0.8573], ["O", 0.3033, 0.1389, 0.3049], ["O", 0.6809, 0.9263, 0.5571], ["O", 0.7294, 0.3631, 0.0356], ["O", 0.3929, 0.1819, 0.86], ["Ta", 0.4669, 0.1265, 0.3084], ["O", 0.4494, 0.29, 0.3929], ["O", 0.3611, 0.6103, 0.585], ["O", 0.8867, 0.971, 0.934], ["O", 0.9749, 0.7858, 0.1777], ["O", 0.7217, 0.818, 0.036], ["O", 0.9872, 0.4855, 0.2684], ["O", 0.806, 0.9946, 0.2253], ["Ti", 0.4132, 0.4333, 0.4755], ["Ti", 0.703, 0.09, 0.5831], ["Ta", 0.3142, 0.5145, 0.7395], ["O", 0.5435, 0.1311, 0.662], ["O", 0.116, 0.0613, 0.8167], ["O", 0.4963, 0.7345, 0.3908], ["Ti", 0.4984, 0.267, 0.7658], ["O", 0.6221, 0.1737, 0.22], ["Ti", 0.3504, 0.7241, 0.4627], ["Ti", 0.7074, 0.5279, 0.1049], ["O", 0.165, 0.4972, 0.7957], ["O", 0.5771, 0.6514, 0.7613], ["O", 0.3239, 0.8784, 0.5307], ["O", 0.4915, 0.8646, 0.6836], ["O", 0.128, 0.2815, 0.1833], ["O", 0.7378, 0.5702, 0.9049], ["Ti", 0.0079, 0.0755, 0.9421], ["Ta", 0.0552, 0.3728, 0.8772], ["O", 0.8468, 0.0742, 0.4653], ["O", 0.4834, 0.0301, 0.4388], ["O", 0.3803, 0.7126, 0.1551], ["O", 0.6831, 0.6673, 0.5474], ["O", 0.8378, 0.622, 0.1211], ["O", 0.5828, 0.6196, 0.0618], ["O", 0.6641, 0.5218, 0.2633], ["O", 0.3044, 0.1529, 0.0668], ["Ta", 0.1686, 0.2464, 0.5697], ["O", 0.3009, 0.9158, 0.9661], ["O", 0.0511, 0.1031, 0.3021], ["Ti", 0.9995, 0.027, 0.4386], ["O", 0.1463, 0.6511, 0.1716], ["O", 0.2285, 0.9192, 0.2019], ["O", 0.0859, 0.2912, 0.7094], ["O", 0.4776, 0.4137, 0.662], ["O", 0.4922, 0.8185, 0.9526], ["O", 0.2956, 0.4543, 0.111], ["Ti", 0.19, 0.1198, 0.1964], ["O", 0.1947, 0.2747, 0.921], ["Ti", 0.3364, 0.3245, 0.008], ["O", 0.2776, 0.3937, 0.5886], ["Ti", 0.9959, 0.5901, 0.1448], ["O", 0.6681, 0.1906, 0.4552], ["O", 0.7733, 0.094, 0.7337], ["O", 0.9066, 0.4063, 0.8176], ["O", 0.0923, 0.322, 0.4415], ["Ti", 0.4006, 0.011, 0.5981], ["Ti", 0.7652, 0.1468, 0.3222], ["Ti", 0.6311, 0.7145, 0.9365], ["Ti", 0.7552, 0.412, 0.8443], ["O", 0.4808, 0.294, 0.0723], ["Ta", 0.8114, 0.8247, 0.1746], ["O", 0.3792, 0.4198, 0.8651], ["O", 0.3241, 0.6824, 0.8119], ["O", 0.7186, 0.4306, 0.6815], ["O", 0.4632, 0.9843, 0.1836], ["Ti", 0.2924, 0.5911, 0.2173], ["O", 0.0356, 0.863, 0.4011], ["Ti", 0.6285, 0.646, 0.3838]]}, "run_times": ["r²SCAN and HSE06 on the channel's crystal in our DFT code (8 atoms): 8 s on 16 vCPUs (Intel Xeon).", "melt and quench of the insulator on the channel with PET-MAD, 10 runs (273 atoms): 1,350 to 2,821 s each on 16 vCPUs (AMD EPYC).", "r²SCAN relaxation of the stack in our DFT code, 10 runs (369 atoms): 240 to 764 s each on 16 vCPUs (Intel Xeon).", "melt, quench and vibrations of the glass with PET-MAD, on its energy's gradient, 6 runs (93 atoms): 1,934 to 2,154 s each on 4 vCPUs (Intel Xeon).", "r²SCAN relaxation of the glass in our DFT code, 6 runs (93 atoms): 143 to 444 s each on 16 vCPUs (AMD EPYC, Intel Xeon).", "levels of the glass in our DFT code, once with HSE06 and twice with dielectric-dependent PBE0, 6 runs (93 atoms): 207 to 388 s each on 16 vCPUs (AMD EPYC, Intel Xeon)."]}